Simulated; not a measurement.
{"formula": "Zr3SnC", "space_group": "Cmcm", "property": "plasma frequency and Fermi velocity", "method": {"name": "r²SCAN", "program": "The DFT code and BoltzTraP2 26.3.1", "known_error": "In our tests on 28 metals, its plasma frequencies missed the measured ones by 13% in the median and were mostly too high, most of all in the magnets Fe and FeSn, at 1.7 and 2.6 times the measured."}, "notes": ["BoltzTraP2 interpolated the bands from 220 irreducible k-points. The sums over the Fermi surface are at 300 K, without spin–orbit coupling. The plasma frequency is Drude's, unscreened. All electrons are taken to have one mean free path λ, which isn't calculated. Correlations that make electrons heavier are left out."], "structure": {"cell": {"a": 3.459, "b": 11.978, "c": 9.185}, "sites": [["Zr", "4c", 0, 0.0403, 0.25], ["Zr", "8f", 0, 0.3772, 0.0422], ["Sn", "4c", 0, 0.7471, 0.25], ["C", "4a", 0, 0, 0]], "relaxed_in": "r²SCAN", "starting_structure": "a calculated one from the Open Quantum Materials Database"}, "values": {"plasma_frequency_eV": 3.75, "rms_fermi_velocity_1e5_m_per_s": 4.66, "resistivity_times_mean_free_path_1e-16_ohm_m2": 17.0, "lowest_plasma_frequency_eV": 2.5, "highest_plasma_frequency_eV": 4.98, "resistivity_times_mean_free_path_along_best_axis_1e-16_ohm_m2": 10.1, "resistivity_times_mean_free_path_along_worst_axis_1e-16_ohm_m2": 35.4}, "ground_state": {"method": "r²SCAN", "program": "dft", "energy_above_hull_meV_per_atom": 0, "magnetic_order": "none"}, "notes_on_the_results": {"notes": ["The plasma frequency is 4.98 eV along a, 3.32 along c and 2.50 along b, with a root mean square of 3.75. On their own k-mesh, these sums have 0.47 states per eV and atom at the Fermi level.", "The resistivity times λ is 10.1 × 10⁻¹⁶ Ω m² along a, 20.5 along c and 35.4 along b, with a harmonic mean of 17.0."]}, "run_times": {"this_property": ["r²SCAN single point with band energies, 3 runs (10 atoms, 288 k-points): from 9 s (bands at 88 k-points) to 17 s (bands at 320 k-points) on 16 vCPUs, summing to 37 s.", "BoltzTraP2, band interpolation and Boltzmann transport, 2 runs (10 atoms, 7 bands): 3 s (88 irreducible k-points) and 4 s (220 irreducible k-points) on 4 vCPUs (AMD EPYC).", "Together these used 10 vCPU-minutes."]}}